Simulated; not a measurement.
{"formula": "CaCuSb", "space_group": "P6_3/mmc", "property": "plasma frequency and Fermi velocity", "method": {"name": "r²SCAN", "program": "The DFT code and BoltzTraP2 26.3.1", "known_error": "In our tests on 28 metals, its plasma frequencies missed the measured ones by 13% in the median and were mostly too high, most of all in the magnets Fe and FeSn, at 1.7 and 2.6 times the measured."}, "notes": ["BoltzTraP2 interpolated the bands from 1932 irreducible k-points. The sums over the Fermi surface are at 300 K, without spin–orbit coupling. The plasma frequency is Drude's, unscreened. All electrons are taken to have one mean free path λ, which isn't calculated. Correlations that make electrons heavier are left out."], "caution": "Some of these results are doubtful; see the notes after them.", "values": {"plasma_frequency_eV": 0.39, "rms_fermi_velocity_1e5_m_per_s": 2.75, "resistivity_times_mean_free_path_1e-16_ohm_m2": null, "lowest_plasma_frequency_eV": 0.23, "highest_plasma_frequency_eV": 0.44, "resistivity_times_mean_free_path_along_best_axis_1e-16_ohm_m2": 897, "resistivity_times_mean_free_path_along_worst_axis_1e-16_ohm_m2": null}, "structure": {"cell": {"a": 4.432, "c": 8.241}, "sites": [["Ca", "2a", 0, 0, 0], ["Cu", "2c", "1/3", "2/3", 0.25], ["Sb", "2d", "1/3", "2/3", 0.75]], "relaxed_in": "r²SCAN", "starting_structure": "a calculated one from the Open Quantum Materials Database"}, "ground_state": {"method": "r²SCAN", "program": "dft", "energy_above_hull_meV_per_atom": 0, "magnetic_order": "none"}, "notes_on_the_results": {"notes": ["The plasma frequency is 0.44 eV in the ab plane and 0.23 along c, with a root mean square of 0.39. On their own k-mesh, these sums have 0.018 states per eV and atom at the Fermi level.", "The resistivity times λ is 897 × 10⁻¹⁶ Ω m² in the ab plane and 2000 along c, with a harmonic mean of 1100. A product of over 999 isn't given as a value, since it is only rough, and the k-mesh's noise can make it far too low.", "In this method it has few carriers, whose number rests on a slight overlap of the bands, so these figures are only rough.", "The remaining notes are on the crystal's structure and ground state.", "The crystal's relaxation began in space group Pnma with 12 atoms in the primitive cell, and ended within 0.03 Å of the higher symmetry of space group P6_3/mmc.", "The ground state's bands, in r²SCAN, touch or overlap only slightly, and that functional can close a real gap.", "Spin–orbit coupling takes the ground state's density of states at the Fermi level from 0.02 to 0.06 per eV per atom."]}, "run_times": {"this_property": ["r²SCAN single point with band energies, 2 runs (6 atoms, 405 k-points): 13 s (bands at 64 k-points) and 20 s (bands at 135 k-points) on 4 vCPUs (Intel Xeon).", "r²SCAN single point with band energies, 7 runs (6 atoms, 405 k-points): from 6 s (bands at 320 k-points) to 27 s (bands at 1,932 k-points) on 16 vCPUs (Intel Xeon), summing to 91 s.", "BoltzTraP2, band interpolation and Boltzmann transport, 5 runs (6 atoms, 4 bands): from 3 s (64 irreducible k-points) to 32 s (1,932 irreducible k-points) on 4 vCPUs (AMD EPYC), summing to 47 s.", "Together these used 30 vCPU-minutes."]}}